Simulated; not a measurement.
{"formula": "Ta2Al3", "space_group": "Fdd2", "property": "orbital make-up of the electronic states", "method": {"name": "r²SCAN, with Löwdin's projections of the states", "program": "our DFT code", "known_error": "In our tests on 61 crystals, our DFT code and VASP agreed within 0.05 eV on a centre and 1 point on a share nine times in ten, but another choice of orbitals often changes a share by 10 to 60% of itself, and typically moves a centre by 0.1 eV, or by 0.3 for an early metal's d and 0.7 for a metal's p."}, "notes": ["Our DFT code projects the states on free atoms' orbitals, made orthogonal by Löwdin's method, and our own script averages over energy, so counts and shares are approximate.", "A shell's centre is the mean energy of the middle 80% of its filled states, over all its element's atoms, and its marks are the means around their 10% and 90% points. Its count includes its share of the bonds, so a formally empty shell has one too.", "Energies are from the Fermi level, and states are counted down to −17 eV. A shell may have gaps between its marks, so its centre is a mean and needn't be a level. Weight in a distant band can pull a mark far out, and the centre too.", "Densities of states are of both spins, and are converged to about 5%, except beside narrow peaks and in dips. Those at the Fermi level are averaged over about 0.1 eV, so beside a steep edge they take in its tail.", "The rest of the states lies in shells that aren't named, such as most elements' outer s, or in no orbital, as between the atoms. Most metals' empty p shells aren't projected on, so their neighbours' counts and shares take in part of that weight.", "These states are calculated without spin–orbit coupling, which would split Ta 5d."], "values": {"filled_shells": {"Ta 5d": {"electrons_per_atom": 4.3, "centre_eV": -2.54, "lower_mark_eV": -5.5, "upper_mark_eV": -0.7}, "Al 3p": {"electrons_per_atom": 2.2, "centre_eV": -4.13, "lower_mark_eV": -8.1, "upper_mark_eV": -1.6}}, "states_at_the_fermi_level_per_eV_per_atom": 0.52, "mean_states_per_eV_per_atom_in_ranges_from_the_fermi_level": {"−1.5 to 0 eV": 0.33, "−0.3 to 0 eV": 0.46, "0 to 0.3 eV": 0.65, "0 to 1.5 eV": 0.56}, "shares_at_the_fermi_level_percent": {"Ta 5d": 74, "Al 3p": 18, "the rest": 8}, "states_at_the_fermi_level_per_eV_per_atom_of_its_element": {"Ta 5d": 0.96, "Al 3p": 0.15}}, "structure": {"cell": {"a": 9.145, "b": 13.207, "c": 5.301}, "sites": [["Ta", "16b", 0.0626, 0.1953, 0], ["Al", "8a", 0, 0, 0.1198], ["Al", "16b", 0.0647, 0.1129, 0.5134]], "relaxed_in": "r²SCAN", "starting_structure": "a calculated one from the Alexandria database"}, "ground_state": {"method": "r²SCAN", "program": "our DFT code", "energy_above_hull_meV_per_atom": 89, "magnetic_order": "none"}, "notes_on_the_results": {"notes": ["Within 1.5 eV of the Fermi level the density of states, per eV and atom and averaged over about 0.1 eV, is highest (0.69) at +1.20 eV. Within 1.5 eV of the Fermi level it is lowest (0.21) at −0.90 eV."]}, "run_times": {"this_property": ["Our DFT code, r²SCAN single point with density of states (10 atoms, 8×8×8 k-mesh, 15×15×15 k-mesh for the density of states): 92 s on 16 vCPUs (Intel Xeon)."]}}